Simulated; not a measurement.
{"formula": "Ba2N2I", "space_group": "C2/c", "property": "magnetic ground state among collinear orders", "method": {"name": "r²SCAN+rVV10", "program": "dft", "known_error": "On metals with no moment on V to Ni or in an f shell in our tests, it told rightly whether a magnet has a net moment or is an antiferromagnet in 4 of 7, gave moments to 7 of 18 that have no magnetic order, and made weak magnets' moments several times too large. Its competing phases and elements may have used any of our builds. Put on one zero, their energies agreed within 0.13 meV per atom in nine of ten, but about one magnetic run in fifty ended in another state."}, "notes": ["The moments are spins alone, and a site's is that within a sphere whose radius is about 0.4 of its atom's shortest bond.", "The values leave out spin–orbit coupling."], "caution": "Some of these results are doubtful; see the notes after them.", "structure": {"cell": {"a": 16.725, "b": 4.44, "c": 7.322, "beta": 100.47}, "sites": [["Ba", "8f", 0.1561, 0.2087, 0.1568], ["N", "8f", 0.2283, 0.3572, 0.5248], ["I", "4e", 0, 0.7154, 0.25]], "relaxed_in": "r²SCAN+rVV10", "starting_structure": "a calculated one from the Alexandria database"}, "values": {"magnetic_order": "antiferromagnetic", "kind_of_order_is_decided_in_this_method": true, "net_moment_μB_per_formula_unit": 0.0, "site_moments_μB": {"N": [0.09, -0.09]}, "list_of_orders": [{"order": "the ground state's order", "energy_meV_per_magnetic_atom": -5.4}, {"order": "parallel spins", "energy_meV_per_magnetic_atom": 0}]}, "ground_state": {"method": "r²SCAN+rVV10", "program": "dft", "energy_above_hull_meV_per_atom": 0}, "notes_on_the_results": {"notes": ["By their coarse meshes of k-points, the list's energies can be several meV off.", "Spins are parallel out to 1.29 Å, and opposed in all of the N–N pairs at 3.59 Å and in half at 3.87 Å. Only some starts reach its moments, and DFT often gives such a metal moments that the real one lacks, so this one's may not be real.", "This is the lowest state found from seven collinear starts. The list's distances and energies, per N, are from rougher runs with fewer k-points, on the structure relaxed from parallel spins. With the two compared states relaxed and with the full k-points, this state lies 4.2 meV per N below parallel spins.", "In its magnetic order, a distortion strains the crystal by up to 0.3%, which is averaged out in the structure that is given."]}}